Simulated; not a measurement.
{"formula": "Ni2CoS4", "space_group": "Fd-3m", "property": "plasma frequency and Fermi velocity", "method": {"name": "r²SCAN", "program": "The DFT code and BoltzTraP2 26.3.1", "known_error": "In our tests on 28 metals, its plasma frequencies missed the measured ones by 13% in the median and were mostly too high, most of all in the magnets Fe and FeSn, at 1.7 and 2.6 times the measured."}, "notes": ["BoltzTraP2 interpolated the bands from 104 irreducible k-points. The sums over the Fermi surface are at 300 K, without spin–orbit coupling. The plasma frequency is Drude's, unscreened. All electrons are taken to have one mean free path λ, which isn't calculated. Correlations that make electrons heavier are left out.", "These are the figures of the magnetic order that is given, and can change much with that order.", "The remaining notes are on the crystal's structure and ground state.", "A real form can lie above another if it is made at high pressure or temperature. DFT can also misrank two forms, as r²SCAN puts rutile above anatase, and hcp Co above bcc.", "Without a U, r²SCAN can turn an insulating sulfide or selenide with moments into a metal, as r²SCAN did GaV₄S₈ in our tests, though most such metals had no gap in HSE06 either.", "r²SCAN can give a metal moments that are too large, or that the real one lacks, and can choose the wrong order."], "caution": "The crystal's structure or ground state is in some doubt; see the notes after the results.", "values": {"plasma_frequency_eV": 2.69, "rms_fermi_velocity_1e5_m_per_s": 3.27, "resistivity_times_mean_free_path_1e-16_ohm_m2": 23.8, "spin_polarisation_of_current_percent": -60}, "structure": {"origin_choice": 2, "cell": {"a": 9.505}, "sites": [["Ni", "16c", 0, 0, 0], ["Co", "8b", 0.375, 0.375, 0.375], ["S", "32e", 0.242, 0.242, 0.242]], "relaxed_in": "r²SCAN", "starting_structure": "a calculated one from the Materials Project"}, "ground_state": {"method": "r²SCAN", "program": "dft", "energy_above_hull_meV_per_atom": 38, "magnetic_order": "ferrimagnetic"}, "notes_on_the_results": {"notes": ["The mean plasma frequency is 1.20 eV for the majority spin and 2.40 eV for the minority spin, which add in squares. In these sums the two spins have 0.10 and 0.30 states per eV and atom, with root-mean-square velocities of 2.95 and 3.36 × 10⁵ m/s. With one relaxation time, the current's spin polarisation is 60%, in favour of the minority spin.", "The remaining notes are on the crystal's structure and ground state.", "The crystal lies 38 meV per atom above another structure of this formula, one from the Materials Project in space group Imma."]}, "run_times": {"this_property": ["r²SCAN single point with band energies, 5 runs (14 atoms, 432 k-points, spin-polarised): from 9 s (bands at 20 k-points) to 32 s (bands at 320 k-points) on 16 vCPUs (AMD EPYC), summing to 1.7 min.", "BoltzTraP2, band interpolation and Boltzmann transport, 3 runs (14 atoms): from 5 s (11 bands, 20 irreducible k-points) to 6 s (12 bands, 104 irreducible k-points) on 4 vCPUs (AMD EPYC), summing to 17 s.", "Together these used 28 vCPU-minutes."]}}